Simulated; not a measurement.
{"material": "amorphous SiO₂/largely crystalline HfO₂ with an oxide layer of 75% U and 25% Te", "family": "dipole layers between amorphous silica and largely crystalline hafnia", "design": {"dopant": "Te", "codopant": "U", "share": 75}, "added_cations_1e14_per_cm2": {"Te": 1.81, "U": 5.44}, "method": "Learned potentials made this structure. NEP89 quenched the two films, and PET-MAD relaxed them, and then, with every mass set to 25 u, melted the middle of the stack at 5000 K, held it at 3200 K for 4.5 ps, cooled it to 1400 K in 9 ps and then to 100 K, and relaxed it. r²SCAN at 500 eV (PAW, Γ point, dipole correction) then relaxed it for up to 12 steps, towards 0.12 eV/Å. Atoms tagged 0 stayed where the potentials put them, and those tagged 2 moved as one body. The undoped stacks' and crystalline oxides' values were calculated beforehand in the DFT code, with the same PAW files. A threshold shift is the vacuum step of a blank, which is the same stack with a layer of HfO₂, less this stack's.", "check_against_measurements": "This method missed its check: for six elements, differences between mean shifts were 0.32 V off, where 0.25 was allowed and predicting no change gives 0.44. That supports a large change's direction, and not its size. The other quantities are unchecked. No measured shift was compared for Te. No measured shift was compared for U.", "limits": "There is no silicon channel, gate metal or fixed charge, and the layer was put at the interface by hand. The potentials have no explicit long-range electrostatics. PET-MAD's energies favour large dipoles more than r²SCAN's do, so it probably exaggerates differences between layers. The slab's free faces can set its gap. The melt's height is fixed by an assumed volume for each oxide, which the added thickness mostly repeats.", "note": "This is one small glass. Its step scatters from glass to glass by 0.6 to 1.2 V, depending on the layer, so only the mean of many is a prediction. A state's shares are as the DFT code divides it among the atoms, and another division would give other shares.", "zero_of_the_shifts": "The blank only adds HfO₂ to HfO₂, which should shift nothing, yet its vacuum step lies 0.26 ± 0.05 V from that of the stack with no layer, for an unknown cause. So the zero of these shifts is unsure by about that much, and those from the blank were mostly more negative than the measured ones.", "threshold_shift_of_all_cells_V": {"mean": -0.305, "standard_error": 0.071, "cells": 121, "mean_from_the_stack_with_no_layer": -0.029}, "r2SCAN": {"vacuum_step_hafnia_less_silica_eV": -1.244, "slab_gap_eV": 1.659, "highest_filled_state_shares": {"O": 0.74, "Si": 0.0, "Hf": 0.04, "U": 0.02, "Te": 0.19}, "lowest_empty_state_shares": {"O": 0.09, "Si": 0.0, "Hf": 0.0, "U": 0.9, "Te": 0.0}, "threshold_shift_V": -0.585, "largest_force_left_eV_per_angstrom": 0.09, "dopants": {"Te": {"effective_coordination_number": 4.09, "oxygen_bond_angstrom": 2.004, "share_of_its_oxygens_on_Si": 0.25, "share_of_its_oxygens_on_Hf": 0.5}, "U": {"effective_coordination_number": 3.69, "oxygen_bond_angstrom": 1.959, "share_of_its_oxygens_on_Si": 0.09, "share_of_its_oxygens_on_Hf": 0.35}}, "Si_O_Si_bridges": 46, "oxygens_on_one_Si": 4, "O_O_bonds": 0}, "structure_from_the_learned_potentials": {"cell_angstrom": [10.5, 10.5, 30.0], "elements": "O O Si O O Si O O O O Si Si O Si O O Si Si Si O Si O O O Si Si O O O O Si Si O O O O Si O O O O O Si O Si Si O Si O O O O Si O O O O O O O O Si O Si Si Si O O Si O O O O O Hf O O O O O O Hf Hf Hf Hf O Hf Hf O O O O O O O Hf O Hf O O O O O O Hf O Hf Hf O O Hf O Hf O O O O O Hf Hf Hf O O Hf O O O Hf O O O Hf Hf O O Hf O O O O Hf Hf O O U O O O U O O O O Te U O U O O O O O O U O O Te O O U O O O O", "tags": "100111001101111001110010100101000110100000010100001100010110011111110101211221212111122111112222212112211222112221221111111122221112212212112222111111111111111111111111111111", "positions_angstrom": [[10.048, 5.267, 11.013], [4.109, 6.675, 7.197], [1.584, 4.051, 7.72], [9.595, 9.829, 11.857], [7.29, 5.471, 10.824], [0.899, 4.343, 10.739], [2.352, 7.379, 5.444], [8.678, 5.124, 7.337], [3.501, 2.161, 10.042], [8.752, 3.442, 9.397], [1.629, 8.667, 6.165], [8.581, 4.991, 11.71], [10.415, 9.462, 17.274], [1.845, 8.792, 9.383], [6.96, 10.053, 12.038], [1.655, 8.47, 7.791], [7.398, 9.168, 8.253], [3.165, 8.332, 11.907], [8.239, 10.218, 11.076], [4.22, 4.298, 13.097], [3.836, 0.393, 6.022], [2.869, 3.189, 7.252], [3.458, 6.885, 12.585], [0.127, 3.354, 7.556], [3.565, 5.342, 12.061], [7.943, 5.652, 5.973], [7.91, 9.407, 5.153], [0.477, 8.43, 10.203], [6.96, 10.434, 7.333], [3.04, 8.086, 10.27], [5.672, 6.67, 7.617], [6.789, 10.482, 5.712], [5.194, 10.15, 5.472], [2.316, 10.365, 9.465], [4.352, 9.379, 12.297], [5.534, 3.272, 6.379], [0.18, 8.613, 11.835], [0.074, 8.82, 5.677], [6.182, 8.06, 8.313], [6.534, 6.389, 6.286], [7.602, 4.289, 5.101], [2.514, 9.981, 5.77], [3.943, 3.288, 6.023], [5.16, 0.513, 9.866], [9.007, 8.393, 5.879], [5.535, 10.427, 12.737], [3.984, 0.674, 7.628], [2.973, 6.073, 6.191], [8.116, 2.613, 7.004], [3.692, 1.853, 5.268], [0.32, 2.798, 10.884], [1.587, 4.479, 9.286], [9.042, 3.619, 7.852], [3.614, 4.779, 5.369], [7.008, 1.477, 5.068], [4.284, 4.27, 19.352], [8.846, 6.849, 5.326], [4.563, 5.414, 10.776], [8.495, 3.385, 11.953], [8.65, 8.45, 7.478], [5.913, 5.393, 8.585], [3.647, 0.739, 9.189], [8.533, 1.202, 10.556], [9.206, 2.621, 10.723], [5.02, 1.956, 10.697], [5.936, 4.872, 10.126], [9.948, 7.507, 12.771], [5.924, 3.235, 10.293], [7.038, 2.917, 5.838], [7.914, 9.391, 9.741], [1.665, 5.462, 6.942], [5.182, 1.48, 12.247], [0.525, 6.057, 24.926], [1.623, 8.37, 15.309], [2.808, 4.221, 20.805], [8.165, 7.798, 22.917], [5.445, 0.803, 23.112], [6.747, 5.848, 20.763], [8.209, 2.547, 24.871], [4.062, 9.547, 21.219], [0.52, 2.557, 24.931], [5.356, 9.533, 19.556], [2.611, 7.857, 20.782], [8.081, 4.358, 20.867], [8.272, 8.916, 17.127], [0.518, 9.56, 24.932], [6.917, 4.298, 24.498], [7.912, 7.848, 20.786], [9.329, 9.549, 21.269], [1.282, 0.843, 19.0], [1.528, 9.627, 20.952], [6.753, 9.584, 21.096], [8.165, 4.296, 22.913], [8.209, 9.544, 24.877], [5.444, 4.303, 23.108], [1.667, 7.808, 24.503], [0.194, 0.805, 23.115], [2.683, 0.81, 20.758], [2.915, 7.814, 22.916], [2.357, 2.548, 16.529], [6.422, 7.821, 19.382], [8.165, 0.795, 22.919], [5.444, 7.806, 23.11], [9.308, 2.519, 21.312], [5.302, 2.418, 19.386], [0.192, 7.808, 23.116], [4.329, 2.554, 23.398], [6.916, 7.799, 24.501], [3.93, 7.807, 19.265], [9.266, 6.964, 17.192], [1.665, 0.808, 24.506], [8.214, 6.042, 24.872], [9.58, 2.552, 23.4], [4.043, 0.801, 19.257], [5.768, 2.551, 24.926], [2.96, 9.559, 24.876], [10.404, 5.587, 15.181], [4.078, 2.509, 21.241], [5.2, 6.187, 19.508], [0.039, 9.676, 19.49], [0.032, 2.529, 19.594], [6.092, 2.666, 15.001], [6.532, 0.699, 19.21], [7.894, 0.818, 20.784], [2.916, 4.306, 22.912], [2.966, 6.058, 24.867], [2.963, 2.561, 24.874], [9.582, 6.052, 23.399], [3.039, 1.518, 14.036], [8.119, 0.363, 16.293], [4.015, 6.064, 21.261], [9.578, 9.555, 23.403], [6.914, 0.798, 24.503], [9.276, 0.866, 19.344], [5.772, 6.052, 24.922], [4.332, 6.055, 23.394], [9.246, 6.162, 21.239], [0.194, 4.303, 23.114], [7.092, 6.488, 15.2], [1.574, 6.015, 20.868], [1.67, 4.306, 24.501], [4.328, 9.555, 23.401], [5.767, 9.551, 24.929], [2.915, 0.812, 22.919], [0.675, 3.802, 16.039], [1.375, 4.177, 19.295], [0.537, 1.136, 15.422], [8.967, 8.403, 15.15], [6.254, 0.827, 16.239], [4.397, 1.076, 16.296], [9.222, 4.135, 19.306], [1.186, 5.762, 17.376], [1.701, 8.901, 12.402], [8.046, 7.384, 13.737], [0.312, 7.384, 16.13], [10.395, 2.87, 17.458], [1.741, 0.348, 16.487], [8.438, 3.981, 16.054], [6.811, 2.73, 20.687], [8.782, 8.59, 19.071], [6.306, 9.402, 17.298], [5.821, 10.388, 14.319], [6.173, 2.806, 17.592], [3.847, 2.982, 14.755], [2.807, 9.727, 17.35], [1.547, 2.483, 21.019], [0.363, 5.909, 19.271], [6.157, 5.601, 17.776], [8.369, 5.555, 13.21], [6.673, 4.522, 16.208], [2.061, 4.806, 11.746], [1.082, 7.845, 19.258], [4.47, 4.484, 15.8], [1.844, 4.102, 14.589]]}, "structure_after_r2SCAN": {"cell_angstrom": [10.5, 10.5, 30.0], "elements": "O O Si O O Si O O O O Si Si O Si O O Si Si Si O Si O O O Si Si O O O O Si Si O O O O Si O O O O O Si O Si Si O Si O O O O Si O O O O O O O O Si O Si Si Si O O Si O O O O O Hf O O O O O O Hf Hf Hf Hf O Hf Hf O O O O O O O Hf O Hf O O O O O O Hf O Hf Hf O O Hf O Hf O O O O O Hf Hf Hf O O Hf O O O Hf O O O Hf Hf O O Hf O O O O Hf Hf O O U O O O U O O O O Te U O U O O O O O O U O O Te O O U O O O O", "tags": "100111001101111001110010100101000110100000010100001100010110011111110101211221212111122111112222212112211222112221221111111122221112212212112222111111111111111111111111111111", "positions_angstrom": [[10.037, 5.357, 10.953], [4.109, 6.675, 7.197], [1.584, 4.051, 7.72], [9.578, 9.836, 11.845], [7.274, 5.537, 10.829], [0.898, 4.436, 10.727], [2.352, 7.379, 5.444], [8.678, 5.124, 7.337], [3.486, 2.227, 10.019], [8.757, 3.467, 9.401], [1.629, 8.667, 6.165], [8.587, 5.09, 11.69], [10.672, 9.784, 17.17], [1.887, 8.856, 9.36], [6.966, 10.169, 12.06], [1.655, 8.47, 7.791], [7.398, 9.168, 8.253], [3.229, 8.488, 11.9], [8.229, 10.282, 11.075], [4.197, 4.446, 13.082], [3.836, 0.393, 6.022], [2.869, 3.189, 7.252], [3.471, 7.029, 12.579], [0.127, 3.354, 7.556], [3.55, 5.49, 12.035], [7.943, 5.652, 5.973], [7.91, 9.407, 5.153], [0.531, 8.477, 10.191], [6.96, 10.434, 7.333], [3.118, 8.224, 10.263], [5.672, 6.67, 7.617], [6.789, 10.482, 5.712], [5.194, 10.15, 5.472], [2.288, 10.445, 9.43], [4.402, 9.508, 12.382], [5.534, 3.272, 6.379], [0.263, 8.724, 11.801], [0.074, 8.82, 5.677], [6.182, 8.06, 8.313], [6.534, 6.389, 6.286], [7.602, 4.289, 5.101], [2.514, 9.981, 5.77], [3.943, 3.288, 6.023], [5.141, 0.574, 9.881], [9.007, 8.393, 5.879], [5.57, 10.587, 12.798], [3.984, 0.674, 7.628], [2.973, 6.073, 6.191], [8.116, 2.613, 7.004], [3.692, 1.853, 5.268], [0.329, 2.895, 10.936], [1.598, 4.495, 9.28], [9.042, 3.619, 7.852], [3.614, 4.779, 5.369], [7.008, 1.477, 5.068], [4.551, 4.584, 19.259], [8.846, 6.849, 5.326], [4.559, 5.516, 10.765], [8.505, 3.49, 11.968], [8.65, 8.45, 7.478], [5.913, 5.393, 8.585], [3.639, 0.798, 9.181], [8.57, 1.268, 10.607], [9.218, 2.699, 10.753], [4.996, 2.026, 10.69], [5.926, 4.931, 10.135], [10.147, 7.593, 12.793], [5.908, 3.301, 10.308], [7.038, 2.917, 5.838], [7.899, 9.451, 9.742], [1.665, 5.462, 6.942], [5.167, 1.603, 12.251], [0.777, 6.381, 24.854], [1.809, 9.027, 15.213], [3.072, 4.539, 20.716], [8.417, 8.123, 22.845], [5.697, 1.127, 23.04], [6.99, 6.109, 20.622], [8.462, 2.871, 24.799], [4.326, 9.857, 21.15], [0.772, 2.881, 24.859], [5.629, 9.857, 19.486], [2.891, 8.181, 20.694], [8.358, 4.678, 20.795], [8.528, 9.16, 17.058], [0.77, 9.884, 24.86], [7.169, 4.622, 24.426], [8.191, 8.158, 20.715], [9.598, 9.842, 21.185], [1.544, 1.15, 18.894], [1.791, 9.938, 20.863], [7.024, 9.921, 20.998], [8.417, 4.62, 22.841], [8.462, 9.868, 24.805], [5.696, 4.627, 23.036], [1.919, 8.132, 24.431], [0.447, 1.129, 23.043], [2.951, 1.123, 20.694], [3.167, 8.138, 22.844], [2.572, 2.952, 16.553], [6.698, 8.13, 19.314], [8.417, 1.119, 22.847], [5.696, 8.13, 23.038], [9.581, 2.836, 21.239], [5.578, 2.749, 19.345], [0.445, 8.132, 23.044], [4.581, 2.878, 23.326], [7.168, 8.123, 24.43], [4.205, 8.151, 19.175], [9.593, 7.304, 17.099], [1.917, 1.132, 24.434], [8.466, 6.366, 24.8], [9.832, 2.876, 23.328], [4.331, 1.127, 19.23], [6.02, 2.875, 24.854], [3.213, 9.883, 24.804], [10.836, 6.075, 15.025], [4.355, 2.843, 21.16], [5.453, 6.509, 19.409], [0.311, 9.977, 19.41], [0.294, 2.843, 19.526], [6.421, 2.967, 15.016], [6.808, 1.033, 19.072], [8.158, 1.147, 20.703], [3.168, 4.63, 22.84], [3.218, 6.382, 24.795], [3.215, 2.885, 24.802], [9.834, 6.376, 23.328], [3.274, 1.669, 14.335], [8.394, 0.618, 16.208], [4.291, 6.399, 21.169], [9.83, 9.879, 23.331], [7.166, 1.122, 24.431], [9.548, 1.169, 19.276], [6.024, 6.376, 24.85], [4.585, 6.379, 23.322], [9.476, 6.476, 21.183], [0.446, 4.627, 23.042], [7.451, 6.74, 15.233], [1.867, 6.341, 20.719], [1.922, 4.63, 24.429], [4.58, 9.879, 23.329], [6.019, 9.875, 24.857], [3.168, 1.136, 22.847], [0.81, 4.083, 15.946], [1.639, 4.476, 19.211], [0.703, 1.572, 15.416], [9.21, 8.689, 15.048], [6.566, 1.14, 16.242], [4.774, 1.566, 16.519], [9.455, 4.41, 19.216], [1.473, 6.062, 17.267], [1.765, 9.093, 12.341], [8.298, 7.588, 13.684], [0.639, 7.783, 15.996], [10.592, 3.186, 17.397], [1.949, 0.701, 16.407], [8.852, 4.299, 15.804], [7.074, 3.022, 20.639], [9.055, 8.895, 18.988], [6.567, 9.702, 17.227], [5.902, 10.674, 14.371], [6.65, 3.244, 17.585], [4.076, 3.25, 14.836], [3.083, 10.132, 17.236], [1.819, 2.795, 20.946], [0.67, 6.229, 19.111], [6.41, 5.93, 17.654], [8.456, 5.735, 13.162], [7.053, 4.808, 16.184], [2.045, 4.978, 11.715], [1.375, 8.163, 19.114], [4.752, 4.774, 15.73], [1.912, 4.172, 14.454]]}, "run_times": ["melt and quench of 2 cells with the learned potential PET-MAD, 64 runs (174 atoms): 2,227 to 6,177 s each on 4 vCPUs (AMD EPYC, Intel Xeon).", "r²SCAN relaxation, 127 runs (174 atoms): 573 to 6,241 s each on 16 vCPUs (AMD EPYC, Intel Xeon).", "HSE06 single point, 4 runs (174 atoms): 844 to 1,177 s each on 16 vCPUs (AMD EPYC)."]}